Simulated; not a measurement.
{"subject": "Diffusion of one C adatom on bare RuAl(110)", "series": ["Adatoms on bare RuAl(110), in which the adatom changes", "C adatoms on bare faces of compounds and semiconductors, in which the substrate changes"], "substrate": "The cell has Al₃₂Ru₃₂ and one adatom, in 11.91 × 10.31 Å at 125°, and is 21.8 Å high. The slab was cut from the bulk crystal, with 4 atomic layers. The lowest 2 are held at the bulk's places. Its lattice constants are r²SCAN+rVV10's. In r²SCAN+rVV10 this slab is slightly lower with weak magnetic moments, which may be an artefact of the functional. The clean slab was relaxed in each semilocal method, also from one random shake, which found nothing lower by over 0.02 eV.", "method": {"rev-vdW-DF2": "Plane-wave PAW in the DFT code, with a cutoff of 420 eV (the middle of a smooth one), 3 × 3 k-points centred on Γ, Gaussian smearing of 0.15 eV extrapolated to zero, and a dipole correction. Sites and saddles were run without spin, unless a test of each found a lower magnetic state. Each site and saddle is converged to 0.03 eV/Å on DFT's own forces, and each saddle's DFT curvature along its path is negative or nearly zero, unless a doubt says otherwise. Forces had an SCF tolerance of 1e-6 eV an atom, which is looser than the default. Each energy had the default, and the program's search for lower electronic states. In a magnetic slab that search keeps the order of the slab's moments.", "r²SCAN+rVV10": "Converged in the same way in the same cell, with a cutoff of 450 eV. Its points began at rev-vdW-DF2's, and it had no search of its own for other sites or paths.", "RPBE": "Converged in the same way in the same cell, with a cutoff of 420 eV. Its points began at rev-vdW-DF2's, and it had no search of its own for other sites or paths.", "search": "The learned potential PET-MAD-S v1.6.0 and then PET-OMat-S v1.0.0, corrected to this case's 18 rev-vdW-DF2 points, proposed the structures. From 9 unlike places it found 3 sites and traced 3 paths between sites. Exchange with the surface's atoms isn't covered. Every energy here is DFT's, but which sites a saddle joins, and the stability of each point in other directions, rest on that corrected potential.", "left_out": "The energies have no zero-point or thermal part, and no spin–orbit coupling. The cell is neutral, and the surface has no defects but those named."}, "known_errors": ["Against 87 measured barriers on flat faces, mostly of metals, r²SCAN+rVV10's median error is 26% (0.08 eV), more often too high than too low, which misses our mark of 20%. Between cases that share an adatom or a substrate and differ by over 0.1 eV, it has the right order in 169 of 186 pairs, with a mean error of 47% of the mean difference. The measurements have errors too, and those of different laboratories sometimes differ severalfold. Only 9 of them aren't on metals (Ge(001), Si(001), TiO2(110), graphene), and there the median error is 31% (0.09 eV), or 26% in PBEsol.", "Against 26 measured adsorption energies of metal atoms, nearly all on metals, r²SCAN+rVV10's median error is 26% (0.53 eV; always guessing the measured median gives 15%), and it binds too strongly in 21. That misses our mark of 10%.", "A harder search from other starts, begun on another potential, was made for 19 random cases of this sort (4 slower ones, on the less symmetric faces above all, had not ended, and may do worse). It changed 1 of 18 barriers by over 0.03 eV (+0.12 eV), and 3 more had a value in only one of the searches. Rearranged structures are only met by chance, and it met one over 0.1 eV below the usual search's lowest in 4 of those cases. In one its lowest site was 0.1 eV (3%) lower.", "Thicker or wider slabs of this sort weren't tried with an adatom."], "meanings": "An adsorption energy is from the clean slab and the free atom, and is negative where the atom binds. A barrier for hopping is the highest saddle on the lowest route that was found from the adatom's lowest site to a copy of it, less that site's energy. A structure counts as rearranged, and not as a site, if an atom of the slab has left its place, or if the adatom lies over 2 Å below where it would touch the slab from above (by covalent radii).", "doubts": ["Some of these results are doubtful; see the notes after them."], "energies_eV": {"barrier for hopping, in the easiest direction": {"rev-vdW-DF2": 1.65, "r²SCAN+rVV10": 1.755, "RPBE": 1.615}, "adsorption energy": {"rev-vdW-DF2": -7.532, "r²SCAN+rVV10": -7.532, "RPBE": -7.092}}, "agreement_between_methods": ["The barrier for hopping spans 0.140 eV among these 3 methods, or 8% of their mean size.", "The adsorption energy spans 0.440 eV among these 3 methods, or 6% of their mean size.", "They agree on the sign of each energy that more than one of them gives."], "rates_per_second": {"about": "At 25, 100, 250 and 400 °C, for crossing one copy of that saddle from the site that its barrier counts from, by transition-state theory with no tunnelling or recrossing. Every method takes rev-vdW-DF2's prefactors, which treat the adatom alone, on a held slab, as a quantum harmonic oscillator. The prefactors haven't been checked against measurements, and an error of 0.1 eV in a barrier changes a rate 49-fold at 25 °C and 5.6-fold at 400 °C.", "hopping, in the easiest direction": {"prefactor": "4.6e12, 4.5e12, 4.4e12, 4.4e12 (from vibrations of 3.4, 18.1 and 18.9 THz at the site, and 11.6 and 23.0 THz across the saddle)", "rev-vdW-DF2": "5.9e-16, 2.3e-10, 5.6e-4, 1.9e0", "r²SCAN+rVV10": "9.8e-18, 8.9e-12, 5.5e-5, 3.2e-1", "RPBE": "2.3e-15, 6.9e-10, 1.2e-3, 3.6e0", "fastest_over_slowest": "2.3e2, 78, 22, 11"}}, "routes_in_rev-vdW-DF2": {"barrier for hopping, in the easiest direction": "Routes of this height span the whole plane. On the corrected potential one of them has 2 moves, of 2.6 and 2.6 Å, and advances by (0.0, 4.2) Å."}, "sites_and_saddles_in_rev-vdW-DF2": {"lowest site": {"nearest_neighbours_A": "2 Ru at 1.85", "height_over_the_clean_slab's_outermost_atom_A": 1.13, "most_displaced_atom_of_the_slab": "Ru, by 0.06 Å", "adatom's_Bader_charge_e": -0.83, "adatom's_Hirshfeld_moment_muB": 0.0, "change_in_the_work_function_eV": 0.19, "atoms_around_the_adatom_A": "C 0.00 0.00 0.00; Ru -1.49 0.00 -1.10; Ru 1.49 0.00 -1.10; Al 0.00 2.16 -1.11; Al 0.00 -2.16 -1.11; Al 0.00 0.00 -3.27; Al -2.98 2.12 -1.11; Al 2.98 2.12 -1.11; Al -2.98 -2.12 -1.11; Al 2.98 -2.12 -1.11; Ru -1.48 2.09 -3.24; Ru 1.48 2.09 -3.24; Ru -1.48 -2.09 -3.24; Ru 1.48 -2.09 -3.24"}, "saddle of the hop": {"energy_over_the_lowest_site_eV": 1.65, "nearest_neighbours_A": "1 Ru at 1.76", "height_over_the_clean_slab's_outermost_atom_A": 1.3, "most_displaced_atom_of_the_slab": "Ru, by 0.15 Å", "adatom's_Bader_charge_e": -0.99, "adatom's_Hirshfeld_moment_muB": 0.0, "change_in_the_work_function_eV": 0.22, "adatom's_rough_share_of_the_motion_along_the_path": 0.9, "atoms_around_the_adatom_A": "C 0.00 0.00 0.00; Ru -0.45 -1.20 -1.21; Al 1.17 1.04 -1.29; Al -1.84 0.99 -1.24; Ru 2.62 -1.15 -1.33; Ru -0.37 3.11 -1.36; Ru -0.38 0.91 -3.39; Al 1.14 -3.27 -1.31; Ru -3.32 -1.15 -1.37; Al 1.10 -1.18 -3.42; Al -1.90 -3.32 -1.28; Al -1.87 -1.19 -3.47"}, "other site 1": {"energy_over_the_lowest_site_eV": 0.487, "nearest_neighbours_A": "2 Ru at 1.93, 2 Al at 1.97, 1 Ru at 2.06", "height_over_the_clean_slab's_outermost_atom_A": -0.04, "most_displaced_atom_of_the_slab": "Al, by 0.51 Å", "adatom's_Bader_charge_e": -1.53, "adatom's_Hirshfeld_moment_muB": 0.0, "change_in_the_work_function_eV": -0.03, "atoms_around_the_adatom_A": "C 0.00 0.00 0.00; Ru 0.00 1.93 0.01; Ru 0.00 -1.93 0.01; Al 1.95 0.00 0.26; Al -1.95 0.00 0.25; Ru 0.00 0.00 -2.06; Al -1.52 2.10 -2.09; Al 1.52 2.10 -2.09; Al -1.52 -2.10 -2.09; Al 1.52 -2.10 -2.09; Ru 3.00 0.00 -2.10; Ru -3.00 0.00 -2.10; Ru 3.09 2.16 0.01; Ru 3.08 -2.16 0.01; Ru -3.09 2.16 0.01; Ru -3.09 -2.16 0.01"}, "other site 2": {"energy_over_the_lowest_site_eV": 0.604, "nearest_neighbours_A": "2 Ru at 1.93, 2 Al at 1.96", "height_over_the_clean_slab's_outermost_atom_A": 0.56, "most_displaced_atom_of_the_slab": "Al, by 0.41 Å", "adatom's_Bader_charge_e": -1.48, "adatom's_Hirshfeld_moment_muB": 0.0, "change_in_the_work_function_eV": 0.08, "atoms_around_the_adatom_A": "C 0.00 0.00 0.00; Ru 0.00 -1.86 -0.52; Ru 0.00 1.86 -0.52; Al -1.90 0.00 -0.51; Al 1.90 0.00 -0.51; Ru 0.00 0.00 -2.68; Al -1.50 -2.09 -2.68; Al 1.50 -2.09 -2.68; Al -1.50 2.09 -2.68; Al 1.50 2.09 -2.68; Ru -3.08 2.16 -0.60; Ru 3.08 -2.16 -0.60; Ru -3.08 -2.16 -0.60; Ru 3.08 2.16 -0.60; Ru -3.01 0.00 -2.73; Ru 3.01 0.00 -2.73"}}, "clean_surface": {"work_function_eV": {"rev-vdW-DF2": 4.91, "r²SCAN+rVV10": 4.83, "RPBE": 4.59}, "top_layer's_d_band_centre_from_the_Fermi_level_eV": {"rev-vdW-DF2": {"Ru": -0.86}}, "largest_Hirshfeld_moment_of_an_atom_muB": {"rev-vdW-DF2": 0.0, "r²SCAN+rVV10": 0.32, "RPBE": 0.0}}, "free_atom": {"moment_muB": {"rev-vdW-DF2": 2.0, "r²SCAN+rVV10": 2.0, "RPBE": 2.0}}, "notes_on_the_results": {"doubts": ["For the lowest site and saddle of the hop, the program warned in r²SCAN+rVV10 that it couldn't confirm the electronic state as the lowest.", "The clean slab is magnetic in r²SCAN+rVV10 (up to 0.32 μB on an atom), but not in rev-vdW-DF2 and RPBE. That magnetism may be an error of the functional, which its values then carry."]}, "run_times": ["r²SCAN+rVV10 relaxation of a clean slab (64 atoms): 1,254 s on 16 vCPUs (AMD EPYC).", "rev-vdW-DF2 relaxation of a clean slab, 2 runs (64 atoms): 90 to 283 s each on 16 vCPUs (AMD EPYC).", "search for sites and paths on the learned potential PET-MAD-S v1.6.0 (65 atoms): 93 s on 8 vCPUs (Intel Xeon).", "rev-vdW-DF2 single points that steer the search in the DFT code, 3 runs (65 atoms): 14 to 24 s each on one H100.", "search for sites and paths on the learned potential PET-OMat-S v1.0.0, corrected to the DFT points so far, 4 runs (65 atoms): 68 to 163 s each on 8 vCPUs (AMD EPYC, Intel Xeon).", "rev-vdW-DF2 points that settle a minimum, and its search for lower states, in the DFT code, 3 runs (65 atoms): 31 to 38 s each on one H100.", "rev-vdW-DF2 points that settle a saddle, and its search for lower states, in the DFT code (65 atoms): 31 s on one H100.", "rev-vdW-DF2 single point of a clean slab, with the search for lower states, in the DFT code (64 atoms): 183 s on 16 vCPUs (AMD EPYC).", "rev-vdW-DF2 states of a free atom in the DFT code (1 atoms): 68 s on 8 vCPUs (AMD EPYC).", "rev-vdW-DF2 single points for the adatom's vibrations in the DFT code, 2 runs (65 atoms): 19 to 24 s each on one H100.", "r²SCAN+rVV10 single point of a clean slab, with the search for lower states, in the DFT code (64 atoms): 363 s on 16 vCPUs (AMD EPYC).", "r²SCAN+rVV10 states of a free atom in the DFT code (1 atoms): 32 s on 8 vCPUs (AMD EPYC).", "r²SCAN+rVV10 points that settle a minimum, and its search for lower states, in the DFT code (65 atoms): 67 s on one H100.", "r²SCAN+rVV10 points that settle a saddle, and its search for lower states, in the DFT code (65 atoms): 80 s on one H100.", "RPBE relaxation of a clean slab, 2 runs (64 atoms): 79 to 199 s each on 16 vCPUs (AMD EPYC).", "RPBE single point of a clean slab, with the search for lower states, in the DFT code (64 atoms): 186 s on 16 vCPUs (AMD EPYC).", "RPBE states of a free atom in the DFT code (1 atoms): 84 s on 8 vCPUs (AMD EPYC 9755).", "RPBE points that settle a minimum, and its search for lower states, in the DFT code (65 atoms): 26 s on one H100.", "RPBE points that settle a saddle, and its search for lower states, in the DFT code (65 atoms): 27 s on one H100."]}